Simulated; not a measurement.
{"formula": "Cu5Au6Zn", "space_group": "Immm", "property": "orbital make-up of the electronic states", "method": {"name": "r²SCAN, with Löwdin's projections of the states", "program": "our DFT code", "known_error": "In our tests on 61 crystals, our DFT code and VASP agreed within 0.05 eV on a centre and 1 point on a share nine times in ten, but another choice of orbitals often changes a share by 10 to 60% of itself, and typically moves a centre by 0.1 eV, or by 0.3 for an early metal's d and 0.7 for a metal's p."}, "notes": ["Our DFT code projects the states on free atoms' orbitals, made orthogonal by Löwdin's method, and our own script averages over energy, so counts and shares are approximate.", "A shell's centre is the mean energy of the middle 80% of its filled states, over all its element's atoms, and its marks are the means around their 10% and 90% points. Its count includes its share of the bonds, so a formally empty shell has one too.", "In our tests against measurement (in arXiv:1505.05245 and arXiv:2007.11150), r²SCAN put the d states of Zn and Cd 1.6 to 3.2 eV too high.", "Energies are from the Fermi level, and states are counted down to −12 eV, or −17 for Zn 3d. A shell may have gaps between its marks, so its centre is a mean and needn't be a level. Weight in a distant band can pull a mark far out, and the centre too.", "Densities of states are of both spins, and are converged to about 5%, except beside narrow peaks and in dips. Those at the Fermi level are averaged over about 0.1 eV, so beside a steep edge they take in its tail.", "These states are calculated without spin–orbit coupling, which would split Au 5d."], "caution": "Some of these results are doubtful; see the notes after them.", "structure": {"cell": {"a": 4.107, "b": 6.963, "c": 12.329}, "sites": [["Cu", "2a", 0, 0, 0], ["Cu", "4i", 0, 0, 0.3328], ["Cu", "4j", 0.5, 0, 0.1676], ["Au", "4h", 0, 0.2526, 0.5], ["Au", "8l", 0, 0.2488, 0.1671], ["Zn", "2d", 0.5, 0, 0.5]], "relaxed_in": "r²SCAN", "starting_structure": "a calculated one from the Alexandria database"}, "values": {"filled_shells": {"Cu 3d": {"electrons_per_atom": 9.8, "centre_eV": -2.56, "lower_mark_eV": -4.6, "upper_mark_eV": -1.8}, "Au 5d": {"electrons_per_atom": 9.8, "centre_eV": -4.92, "lower_mark_eV": -6.6, "upper_mark_eV": -2.5}, "Zn 3d": {"electrons_per_atom": 10.0, "centre_eV": -7.84, "lower_mark_eV": -8.0, "upper_mark_eV": -6.5}}, "states_at_the_fermi_level_per_eV_per_atom": 0.28, "mean_states_per_eV_per_atom_in_ranges_from_the_fermi_level": {"−1.5 to 0 eV": 0.31, "−0.3 to 0 eV": 0.29, "0 to 0.3 eV": 0.28, "0 to 1.5 eV": 0.26}, "shares_at_the_fermi_level_percent": {"Au 5d": 15, "Cu 3d": 15, "the rest": 70}, "states_at_the_fermi_level_per_eV_per_atom_of_its_element": {"Cu 3d": 0.1, "Au 5d": 0.085, "Zn 3d": 0.006}}, "ground_state": {"method": "r²SCAN", "program": "our DFT code", "energy_above_hull_meV_per_atom": 0, "magnetic_order": "none"}, "notes_on_the_results": {"notes": ["Within 1.5 eV of the Fermi level the density of states, per eV and atom and averaged over about 0.1 eV, is highest (0.48) at the lower end of that range. Within 1.5 eV of the Fermi level it is lowest (0.23) at +1.40 eV.", "The rest of the states lies in shells that aren't named, such as most elements' outer s, or in no orbital, as between the atoms. At the Fermi level it is so large that the named shells are a poor description. Most metals' empty p shells aren't projected on, so their neighbours' counts and shares take in part of that weight."]}, "run_times": {"this_property": ["Our DFT code, r²SCAN single point with density of states (12 atoms, 9×9×9 k-mesh, 17×17×17 k-mesh for the density of states): 3.8 min on 16 vCPUs (Intel Xeon)."]}}